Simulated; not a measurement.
{"formula": "Ti13Sn3", "space_group": "Amm2", "property": "altermagnetism and spin splitting", "method": {"name": "r²SCAN", "program": "dft", "known_error": "Its classing of a given order agreed with a second analysis for all 137 antiferromagnets in our tests, so it is as sure as the calculated order and structure."}, "notes": ["The values leave out spin–orbit coupling.", "The remaining notes are on the crystal's structure and ground state.", "r²SCAN can give a metal moments that are too large, or that the real one lacks, and can choose the wrong order."], "structure": {"cell": {"a": 9.466, "b": 5.722, "c": 10.554}, "sites": [["Ti", "2a", 0, 0, 0], ["Ti", "2a", 0, 0, 0.4847], ["Ti", "2b", 0.5, 0, 0.0016], ["Ti", "4c", 0.2426, 0, 0.6402], ["Ti", "4d", 0, 0.2439, 0.7572], ["Ti", "4e", 0.5, 0.2424, 0.7466], ["Ti", "8f", 0.2469, 0.2441, 0.894], ["Sn", "2b", 0.5, 0, 0.4887], ["Sn", "4c", 0.2482, 0, 0.1524]], "relaxed_in": "r²SCAN", "starting_structure": "a calculated one from the Alexandria database"}, "values": {"is_altermagnet": false, "largest_spin_moment_within_a_sphere_μB": 0.76}, "ground_state": {"method": "r²SCAN", "program": "dft", "energy_above_hull_meV_per_atom": 32, "magnetic_order": "antiferromagnetic"}, "notes_on_the_results": {"notes": ["In the calculated order, spins are opposed in all of the Ti1–Ti4 pairs at 3.96 Å and in all of the Ti3–Ti4 pairs at 4.03 Å. An element's sites are numbered as they come in the structure. The real crystal's pattern can be another.", "It isn't an altermagnet, since a translation takes one spin's atoms to the other's, which makes the two spins' bands the same at every k-point. None of the orders that were searched is one."]}}